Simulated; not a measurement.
{"formula": "Na2TlNpCl6", "space_group": "R3", "property": "band gap", "method": {"name": "HSE06, without phonons or spin–orbit coupling", "program": "dft", "known_error": "We have no test on such magnets, and in our tests on four magnetic dioxides of actinides HSE06 missed the measured gap by 0.3 eV on average."}, "notes": ["The least direct gap is taken within one spin.", "Spin–orbit coupling, which is left out, splits a partly filled f shell, and may change this gap markedly.", "Coordinates of k are in the reciprocal axes of the conventional cell.", "The remaining notes are on the crystal's structure and ground state.", "A partly filled 5f shell has several states in r²SCAN, and a calculation can end in one that is up to 0.1 eV per atom above the lowest, with another gap and another ranking of the magnetic orders.", "The ground state's moments on neptunium are the spins alone, without the orbital moments that spin–orbit coupling brings. The real moments on neptunium, and their order, may be quite different, or they may vanish.", "r²SCAN puts the filled 5f levels of neptunium too high and the empty ones too low, so the real gap may be much wider than r²SCAN's, as it was by 1.5 to 2 eV in our tests of three dioxides.", "r²SCAN+rVV10 can choose the wrong magnetic order, or give one to a crystal that really has none."], "caution": "The crystal's structure or ground state is in some doubt; see the notes after the results.", "structure": {"cell": {"a": 7.143, "c": 19.234}, "sites": [["Na", "3a", 0, 0, 0], ["Na", "3a", 0, 0, 0.4864], ["Tl", "3a", 0, 0, 0.2084], ["Np", "3a", 0, 0, 0.6847], ["Cl", "9b", 0.0124, 0.3461, 0.7518], ["Cl", "9b", 0.0183, 0.5945, 0.2547]], "relaxed_in": "r²SCAN+rVV10", "starting_structure": "a calculated one from the Alexandria database"}, "values": {"band_gap_eV": 3.82, "gap_type": "indirect, but nearly direct", "valence_top_at": "Γ", "conduction_bottom_at": "zone-boundary point k = (0, 0, 1.5)", "least_direct_gap_eV": 3.84, "least_direct_gap_at": "zone-boundary point k = (0, 0, 1.5)", "band_gap_with_spin_orbit_eV": null}, "ground_state": {"method": "r²SCAN+rVV10", "program": "dft", "energy_above_hull_meV_per_atom": 55, "band_gap_eV": 1.93, "band_gap_with_spin_orbit_eV": 1.86, "magnetic_order": "ferromagnetic", "kind_of_order_is_decided_in_this_method": false}, "notes_on_the_results": {"notes": ["Both edges belong to the majority spin.", "HSE06 with spin–orbit coupling isn't set up here for magnets. The change that the coupling makes in r²SCAN+rVV10 would leave a gap of 3.75 eV, but what it does to this partly filled shell there needn't hold in HSE06.", "The remaining notes are on the crystal's structure and ground state.", "The magnetic order is undecided, since the lowest states are too close to rank with confidence. The spins lie 7.1 Å or more apart and hardly couple, so they would be paramagnetic at all but the lowest temperatures."]}, "run_times": {"this_property": ["HSE06 single point with band energies, 2 runs (10 atoms, 3×3×3 k-mesh, bands at 3 k-points, spin-polarised): 2.6 to 18 min each on 16 vCPUs (Intel Xeon).", "PBEsol+U single point, 3 runs (10 atoms, 2×2×2 k-mesh, spin-polarised): 6 to 19 s each on 4 vCPUs (Intel Xeon), summing to 36 s.", "PBEsol+U search for the lowest filling of the orbitals (10 atoms, 2×2×2 k-mesh, spin-polarised, light settings): 25 s on 4 vCPUs (Intel Xeon).", "Together these used 5.5 vCPU-hours."]}}